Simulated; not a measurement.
{"formula": "Fe4O3F5", "space_group": "Pc", "property": "effective masses", "method": {"name": "r²SCAN+U without spin–orbit coupling or phonons, as the bare bands' conductivity masses, averaged over each edge's carriers at 300 K", "program": "The DFT code and BoltzTraP2 26.3.1"}, "notes": ["A carrier's mass is the harmonic mean over directions.", "The distance to the next band is the least at one k-point, among the states within 0.1 eV of the edge.", "The moments are held in their order, which a real crystal may have lost at 300 K. Another order, even of nearly the same energy, can halve or double a heavy mass.", "Values are capped at 50 mₑ. A heavier mass is only rough, and the interpolation's noise can make it far too light.", "These masses can depend strongly on the U, and with the same U two codes differed by a quarter in one of our tests. Real carriers in such a crystal may hop as small polarons, which are left out.", "Coordinates of k are in the reciprocal axes of the conventional cell.", "The remaining notes are on the crystal's structure and ground state.", "In our tests on five chlorides and bromides, the gap in r²SCAN with a U was up to 1.5 eV too narrow. We have tested no fluoride, whose gap may be several eV too narrow.", "r²SCAN+U can choose the wrong magnetic order, or give one to a crystal that really has none."], "caution": "Some of these results are doubtful; see the notes after them.", "structure": {"cell": {"a": 5.551, "b": 4.642, "c": 10.514, "beta": 96.69}, "sites": [["Fe", "2a", 0, 0.1926, 0], ["Fe", "2a", 0.2431, 0.2297, 0.7528], ["Fe", "2a", 0.4848, 0.2744, 0.5333], ["Fe", "2a", 0.7424, 0.2659, 0.2698], ["O", "2a", 0.2144, 0.0391, 0.5961], ["O", "2a", 0.5163, 0.4543, 0.7098], ["O", "2a", 0.969, 0.0338, 0.8345], ["F", "2a", 0.0084, 0.4558, 0.1853], ["F", "2a", 0.2599, 0.4401, 0.935], ["F", "2a", 0.4783, 0.0537, 0.3501], ["F", "2a", 0.7164, 0.0636, 0.0903], ["F", "2a", 0.7841, 0.4576, 0.4473]], "relaxed_in": "r²SCAN+U (U = 2.5 eV on Fe)", "starting_structure": "a calculated one from the Materials Project"}, "values": {"electron_mass_mₑ": "over 50", "electron_masses_by_direction_mₑ": {"along b": "over 50", "along a": "over 50", "normal to the ab plane": "over 50"}, "electron_density_of_states_mass_mₑ": 32, "effective_density_of_conduction_states_at_300_K_per_cm3": 4.6e+21, "conduction_bottom_at": "zone-boundary point k = (0.5, 0, −0.5)", "distance_to_the_next_conduction_band_of_its_spin_eV": 0.19, "hole_mass_mₑ": "over 50", "hole_masses_by_direction_mₑ": {"along b": "over 50", "at 2° from a": "over 50", "at 2° from the normal to the ab plane": "over 50"}, "hole_density_of_states_mass_mₑ": 22, "effective_density_of_valence_states_at_300_K_per_cm3": 2.5e+21, "valence_top_at": "zone-boundary point k = (0.5, 0.5, 0)", "distance_to_the_next_valence_band_of_its_spin_eV": 1.15}, "ground_state": {"method": "r²SCAN+U", "program": "dft", "energy_above_hull_meV_per_atom": 60, "magnetic_order": "antiferromagnetic"}, "notes_on_the_results": {"notes": ["Electrons, whose edge lies at the zone-boundary point k = (0.5, 0, −0.5): 140 mₑ along b, 900 along a and 20000 normal to the ab plane, with a harmonic mean of 350. Their density-of-states mass, with all bands and valleys, is 32.4 mₑ. At the edge's own wavevector, the next band of its spin lies 0.24 eV higher. Among the states within 0.1 eV of the edge, that vertical distance falls to about 0.19 eV.", "Holes, whose edge lies at the zone-boundary point k = (0.5, 0.5, 0): 52 mₑ along b, 80 at 2° from a and 1700 at 2° from the normal to the ab plane, with a harmonic mean of 92. Their density-of-states mass, with all bands and valleys, is 21.6 mₑ. At the edge's own wavevector, the next band of its spin lies 1.34 eV lower. Among the states within 0.1 eV of the edge, that vertical distance falls to about 1.15 eV.", "HSE06 puts the conduction bottom at Γ, so the electrons' masses may differ from these.", "The remaining notes are on the crystal's structure and ground state.", "Another structure of this formula, one from the Materials Project in space group Imm2, lies 23 meV per atom below the crystal."], "on_the_method": {"known_error": "We have no test on magnets or on bands as narrow as its electrons' and holes', whose masses depend strongly on the functional and the U, and whose real carriers often hop as small polarons."}}, "run_times": {"this_property": ["r²SCAN+U single point with band energies, 4 runs (24 atoms, 144 k-points, spin-polarised): from 80 s (bands at 40 k-points) to 5.1 min (bands at 320 k-points) on 16 vCPUs (Intel Xeon), summing to 11 min.", "BoltzTraP2, band interpolation and Boltzmann transport (24 atoms, 14 bands, 100 irreducible k-points): 4 s on 4 vCPUs (Intel Xeon).", "Together these used 3.1 vCPU-hours."]}}